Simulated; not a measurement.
{"formula": "Li4Fe3GaO8", "space_group": "R-3m", "property": "magnetic ordering temperature, exchange couplings and magnons", "method": {"name": "r²SCAN+U (U = 2.5 eV on Fe) fit to collinear orders' energies, with a classical Monte Carlo", "program": "The DFT code and UppASD 6.0.2", "known_error": "On oxides and fluorides with a U it was mostly too low, and came within a quarter of the measured ordering temperature for 7 of 9 in our first test but only 1 of 11 in a second, where it gave 0.1 to 2 times the measured one, and it was far too high for a ferromagnetic iodide."}, "notes": ["These values belong to the calculated collinear order, which may well not be the real one, and another order would have others.", "The couplings are from the energies of collinear orders, with the relaxed crystal held. 17 runs were made, in cells of up to 32 atoms. The k-meshes have 32 to 64 points.", "The Curie–Weiss temperature is much rougher than an ordering temperature, and can have the wrong sign where couplings compete.", "A coupling's neighbours are the number of such pairs that an atom of its first site has, on average.", "With the same couplings, quantum spins S would have mean-field and Curie–Weiss temperatures (S + 1)/S times as large as these classical ones.", "With a U the couplings and magnons may still be too strong. Classical spins order too low, which can hide that in the temperature.", "The remaining notes are on the crystal's structure and ground state.", "In our tests on oxides, the gap in r²SCAN with a U missed measured ones by 0.5 eV on average, and was about as often too wide as too narrow.", "r²SCAN+U can choose the wrong magnetic order, or give one to a crystal that really has none."], "caution": "Some of these results are doubtful; see the notes after them.", "structure": {"cell": {"a": 5.891, "c": 14.477}, "sites": [["Li", "3a", 0, 0, 0], ["Li", "9e", 0.5, 0, 0], ["Fe", "9d", 0.5, 0, 0.5], ["Ga", "3b", 0, 0, 0.5], ["O", "6c", 0, 0, 0.2437], ["O", "18h", 0.1643, 0.8357, 0.576]], "relaxed_in": "r²SCAN+U (U = 2.5 eV on Fe)", "starting_structure": "a calculated one, made by putting other elements into a structure from the Materials Project or the Crystallography Open Database and relaxing it with the learned potential PET-OMat"}, "values": {"neel_temperature_K": 19, "mean_field_temperature_K": 82, "curie_weiss_temperature_K": 60, "model_keeps_the_order": null, "magnon_bandwidth_meV": null, "mean_spins_with_what_they_induce_μB": {"Fe": 5.0}, "chief_couplings": [{"pair": "Fe–Fe", "distance_Å": 2.95, "neighbours": 4, "spins": "parallel", "J_meV": 6.92}, {"pair": "Fe–Fe", "distance_Å": 5.11, "neighbours": 4, "spins": "parallel", "J_meV": -0.14}, {"pair": "Fe–Fe", "distance_Å": 5.11, "neighbours": 4, "spins": "opposed", "J_meV": 0.06}, {"pair": "Fe–Fe", "distance_Å": 5.9, "neighbours": 2, "spins": "parallel", "J_meV": -1.5}, {"pair": "Fe–Fe", "distance_Å": 5.9, "neighbours": 4, "spins": "parallel", "J_meV": -1.46}, {"pair": "Fe–Fe", "distance_Å": 5.9, "neighbours": 4, "spins": "opposed", "J_meV": -0.37}, {"pair": "Fe–Fe", "distance_Å": 5.9, "neighbours": 2, "spins": "opposed", "J_meV": -0.24}, {"pair": "Fe–Fe", "distance_Å": 6.6, "neighbours": 8, "spins": "opposed", "J_meV": -0.11}]}, "ground_state": {"method": "r²SCAN+U", "program": "dft", "energy_above_hull_meV_per_atom": 35, "magnetic_order": "antiferromagnetic"}, "notes_on_the_results": {"notes": ["They are fitted to E = −Σ J e·e over pairs of unit vectors, so a positive J favours parallel spins. There are 8 couplings, out to 6.6 Å, which take in those of longer bonds. The fit misses the energies by 0.08 meV per spin, where those energies span 20 meV per spin.", "All of one atom's couplings add up to: Fe +20.9 meV. In such a sum each counts as positive where it favours this order. In the model, parallel spins lie 2.6 meV per spin above this order, with the structure held.", "Cooled in UppASD, the model ends in a spiral or canted state, 0.09 meV per spin below this order. That gain is 0.9% of the cooled state's energy. In that state the Fe–Fe pairs at 2.95 Å that are parallel in this order have a mean cosine of +0.89, and the Fe–Fe pairs at 5.90 Å that are parallel in this order have a mean cosine of +0.59. The gain is under twice what the fit misses its own energies by, so it doesn't show which state is really lower.", "In a classical Monte Carlo (UppASD) the cooled state orders at 19 K, against 82 K in mean field. That state isn't the collinear order that was calculated, but is nearly level with it and has no net moment either, so its temperatures are taken for the crystal's. Couplings that oppose this order cancel 32% of those that favour it. The Monte Carlo's figure is sensitive to errors in that share."]}, "run_times": {"this_property": ["r²SCAN+U single point, 4 runs (spin-polarised): from 11 s (16 atoms, 4×4×4 k-mesh) to 14 s (32 atoms, 32 k-points) on 4 vCPUs (Intel Xeon), summing to 53 s.", "r²SCAN+U single point, 13 runs (32 atoms, spin-polarised): from 5 s (32 k-points) to 39 s (36 k-points) on 16 vCPUs, summing to 2.9 min.", "UppASD, classical Heisenberg Monte Carlo temperature scan with the model's ground state (6 spins and 96 couplings per cell, supercells of some thousands of spins): 24 s on 16 vCPUs (AMD EPYC).", "Together these used 56 vCPU-minutes."]}}